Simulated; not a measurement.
{"formula": "Sr2In7Sn", "space_group": "P-4m2", "property": "relaxed structure and formation energy", "method": {"name": "r²SCAN", "program": "dft", "known_error": "On alloys and other crystals with few anions or none in our tests, it missed measured formation enthalpies by 0.05 eV per atom and volumes by 1.5% on average. Its competing phases and elements may have used any of our builds. Put on one zero, their energies agreed within 0.13 meV per atom in nine of ten, but about one magnetic run in fifty ended in another state."}, "notes": ["A learned potential took the relaxation's first steps, and DFT finished it. No distortion of lower symmetry was looked for, except any that an order of spins or orbitals brings, so the crystal may be unstable against one.", "The values with spin–orbit coupling rest on a further run, with no atom moved. All the others leave it out.", "The hull is built from a list of measured and predicted phases of these elements, in the same method. Most of those were relaxed by a learned potential and then loosely by DFT, which in a few left the potential's cell as it was.", "The states at the Fermi level are averaged over about 0.1 eV.", "A label such as In1 counts that element's sites, in the structure's order.", "The formation energy is relative to fcc Sr (ferromagnetic in r²SCAN, unlike the real metal; the moments lower that metal by about 8 meV per Sr atom), tetragonal In and grey Sn.", "Our list of phases has no other structure of this formula, so none was compared.", "r²SCAN puts grey tin, the reference for Sn, about 0.1 eV per atom too far below white tin, the metal (against the real difference in Mehl et al., arXiv:2010.07168). So a metal's formation energy can be about 0.1 eV too high for each Sn atom, as our fit to measured intermetallics also finds, with a wide scatter. That changes its energy above the hull only where elemental Sn is a competing phase."], "caution": "Some of these results are doubtful; see the notes after them.", "structure": {"cell": {"a": 4.999, "c": 11.901}, "sites": [["Sr", "2g", 0, 0.5, 0.2494], ["In", "1a", 0, 0, 0], ["In", "1b", 0.5, 0.5, 0], ["In", "1c", 0.5, 0.5, 0.5], ["In", "2g", 0, 0.5, 0.6331], ["In", "2g", 0, 0.5, 0.8669], ["Sn", "1d", 0, 0, 0.5]], "relaxed_in": "r²SCAN", "before_relaxation": {"source": "a guess, made by putting other elements into a known structure and scaling its cell", "space_group": "P-4m2", "cell": {"a": 4.993, "c": 11.768}, "sites": [["Sr", "2g", 0, 0.5, 0.2388], ["In", "1a", 0, 0, 0], ["In", "1b", 0.5, 0.5, 0], ["In", "1c", 0.5, 0.5, 0.5], ["In", "2g", 0, 0.5, 0.6422], ["In", "2g", 0, 0.5, 0.8762], ["Sn", "1d", 0, 0, 0.5]]}}, "values": {"formation_energy_eV_per_atom": -0.376, "energy_above_hull_meV_per_atom": 26, "cohesive_energy_eV_per_atom": 2.74, "band_gap_eV": 0.0, "states_at_fermi_level_per_eV_per_atom": 0.25, "unenhanced_sommerfeld_coefficient_mJ_per_K2_per_mol_of_atoms": 0.6, "density_g_per_cm3": 6.13, "volume_Å3_per_atom": 29.74, "magnetic_order": "none", "formation_energy_with_spin_orbit_eV_per_atom": -0.38, "band_gap_with_spin_orbit_eV": 0.0, "states_at_fermi_level_with_spin_orbit_per_eV_per_atom": 0.26, "dimensions_of_bonding": 3, "is_polar": false, "nearest_neighbours_Å": {"In–In": 2.78, "In–Sn": 2.96, "Sr–In": 3.8}, "neighbours": {"Sr": "14 In (8 at 3.80, 4 at 3.88 and 2 at 3.89 Å) and 2 Sn at 3.89 Å", "In1 and In2": "8 In (4 at 2.96 and 4 at 3.53 Å) and 4 Sr at 3.88 Å [distorted cuboctahedron]", "In3": "4 In at 2.96 Å, 4 Sn at 3.53 Å and 4 Sr at 3.89 Å [distorted cuboctahedron]", "In4": "3 In (1 at 2.78 and 2 at 2.96 Å), 2 Sn at 2.96 Å and 4 Sr at 3.80 Å", "In5": "5 In (1 at 2.78 and 4 at 2.96 Å) and 4 Sr at 3.80 Å", "Sn": "8 In (4 at 2.96 and 4 at 3.53 Å) and 4 Sr at 3.89 Å [distorted cuboctahedron]"}, "lowest_mixture_of_other_formulas": [{"formula": "SrIn4", "space_group": "I4/mmm", "share_of_atoms": 0.833, "formation_energy_eV_per_atom": -0.407, "structure_is_from": "the Materials Project"}, {"formula": "SrInSn", "space_group": "P6_3/mmc", "share_of_atoms": 0.1, "formation_energy_eV_per_atom": -0.633, "structure_is_by_analogy": true}, {"formula": "Sn", "share_of_atoms": 0.067}], "energy_above_that_mixture_meV_per_atom": 26}, "notes_on_the_results": {"notes": ["In a separate calculation of its elastic constants at 0 K, a strain lowered the structure's energy, so it came out mechanically unstable. These values are for it undistorted.", "No moments survive from a start with parallel spins."]}, "run_times": {"relaxation_and_ground_state": ["The learned potential PET-MAD, first guess at the structure, which DFT may not use (10 atoms): 16 s on 4 vCPUs (AMD EPYC).", "r²SCAN single point, 4 runs (10 atoms): from 12 s (100 k-points, light settings) to 30 s (294 k-points) on 4 vCPUs (AMD EPYC), summing to 81 s.", "r²SCAN relaxation (10 atoms, 128 k-points, 5 steps): 13 s on 16 vCPUs (AMD EPYC).", "r²SCAN single point with band energies (10 atoms, 144 k-points, bands at 102 k-points): 21 s on 16 vCPUs (AMD EPYC).", "r²SCAN single point with density of states (10 atoms, 64 k-points, 512-point k-mesh for the density of states): 34 s on 4 vCPUs (AMD EPYC).", "r²SCAN+SOC single point with density of states (10 atoms, 64 k-points, 512-point k-mesh for the density of states): 33 s on 16 vCPUs (AMD EPYC).", "Together these used 27 vCPU-minutes."]}}